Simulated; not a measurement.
{"what": "The least recoil energy that knocks O off a surface, as in sputtering and in the ion step of plasma atomic layer etching", "surface": "bare monoclinic HfO₂(-111)", "kick": "It's given to the O atom, 25° from the outward normal, towards one azimuth that was drawn at random from those with no atom straight ahead.", "series": "Other records change the material, its ending, the modifier, its coverage, the kicked atoms or the angle.", "method": "Born–Oppenheimer molecular dynamics in plane-wave PAW DFT, with r²SCAN in VASP, a cutoff of 400 eV and no dipole correction. It has Γ alone, Gaussian smearing of 0.08 eV, whose free energy it follows, and the PAW files Hf_pv and O.", "search": "The kicked atoms are given one common velocity, and the rest start still, at 0 K. Velocity Verlet moves them on VASP's forces, with no thermostat and a time step that keeps each move under about 0.1 Å. As bonds stretch, the electrons are solved again from spin-polarised starts, and a lower state is taken. A trial near the threshold then goes back to about where that state became the lower. The energy that it still gains is added to the outward motion of the kicked atoms and their ligands. A trial ends once the leading atom has turned back, or has come clear, with whatever it carries, by 2.5 Å more than the covalent radii's sum and at least 4 Å, or by 0.8 Å less once it's over the whole slab and pulled by under 0.2 eV/Å. One that does neither in 1.6 ps or 700 steps, or that nears the slab's next image, counts as not leaving. One that is clear counts as leaving if it has energy to spare. That is its kinetic energy along the normal, less the binding that remains and the numerical drift of the total energy, of which a hot molecule, or one with atoms that weren't kicked, is charged only its rise's share. The binding comes from the slab and the fragment calculated apart, each neutral and as it stands. Kicks are tried until one that takes it off and one that doesn't lie within 6%. That assumes that a stronger kick never does less, which can fail where the atom runs into others or can take them with it. Where that seemed likely, a weaker kick was tried too.", "limits": "This is one site and one direction, and counts only the first flight. What leaves is taken to be neutral, and the electrons stay in their lowest state that was found. Their total spin is free to change, which a real flight may be too quick for, and would then cost more. There are no vibrations, which would spread the threshold, and no spin–orbit coupling, which would lower it for a heavy open-shell atom. It isn't the ion energy at which sputtering begins, since an ion passes on only part of its energy, and that has to be turned outwards.", "check_against_measurements": "Three thresholds in r²SCAN were checked against electron-beam damage. A threshold's largest part is the energy to free an atom, which was checked by 24 elements' cohesive energies, without zero-point or spin–orbit terms. In r²SCAN those are a mean of 0.36 eV (6%) off, and the differences between elements 0.51 eV (25%), of which 94% have the right sign. The three thresholds meet the marks that were set beforehand, and those differences miss theirs, of 20%. Neither check has a surface of this sort, so it's unchecked.", "slab": "Hf₃₆O₇₂, over 131 Å². The slab was cut from the bulk crystal, with 3 trilayers, of which the lowest is held. Its back is bare and relaxed. Its lattice is r²SCAN+rVV10's, from our DFT code. Its free atoms were relaxed in r²SCAN in VASP, to a largest force of 0.04 eV/Å.", "threshold_in_r²SCAN": {"eV": 10.9, "between_eV": [10.56, 11.14], "found": "where the spare energy vanishes, by interpolation", "the_O_leaves_just_above_it_as": "O", "ratio_to_the_frozen_removal_energy": 1.11}, "the_kicked_atoms": {"about": "In r²SCAN, before the kick. Bonds are judged by distance, up to 1.25 times the covalent radii's sum, but none is counted between a compound's cations, and only one for an H on a non-metal. Bader's charges scatter by about 0.1 e between like atoms.", "kicked_mass_Da": 16.0, "depth_of_the_O_under_the_highest_atom_Å": 0.0, "bonds_to_the_rest_Å": {"O–Hf": [1.96, 1.96]}, "Bader_charges_e": {"the_kicked_O": -1.2, "mean_of_the_atoms_that_hold_it": {"Hf": 2.6}}, "the_slab's_gap_on_these_k_points_eV": 4.6}, "frozen_removal_energy": {"about": "The energy to take the kicked atoms far away with every atom frozen, theirs and the slab's, as single points on the r²SCAN structure. The slab and the free atoms are each neutral, and each the lowest that a few starting spins led to. The other methods start from r²SCAN's electronic states, and only rVV10 has long-range dispersion. Nothing relaxes, so it's more than a desorption energy.", "eV": {"r²SCAN": 9.85, "r²SCAN+rVV10": 9.91, "PBEsol": 10.19, "RPBE": 9.26, "HSE06": 9.53}, "the_methods": "agree that it costs energy", "spread_eV": 0.93, "spread_%_of_r²SCAN's": 9.5, "moments_in_r²SCAN_μB": {"free O": 2, "the slab that is left": 0.0}}, "trials_in_r²SCAN": [{"kick_eV": 10.56, "outcome": "O comes clear, but would fall back", "after_fs": 72, "steps_calculated": 48, "highest_rise_Å": 3.33, "kinetic_energy_along_the_normal_eV": 0.59, "binding_that_remains_eV": 0.8, "spare_eV": -0.31, "gained_by_changes_of_spin_state_eV": 0.01, "drift_of_the_total_energy_%_of_the_kick": 1.0}, {"kick_eV": 11.14, "outcome": "O leaves", "after_fs": 59, "steps_calculated": 46, "highest_rise_Å": 3.27, "kinetic_energy_along_the_normal_eV": 1.09, "binding_that_remains_eV": 0.78, "spare_eV": 0.21, "gained_by_changes_of_spin_state_eV": 0.04, "drift_of_the_total_energy_%_of_the_kick": 0.9}, {"kick_eV": 11.89, "outcome": "O leaves", "after_fs": 53, "steps_calculated": 46, "highest_rise_Å": 3.31, "kinetic_energy_along_the_normal_eV": 1.69, "binding_that_remains_eV": 0.76, "spare_eV": 0.84, "gained_by_changes_of_spin_state_eV": 0.07, "drift_of_the_total_energy_%_of_the_kick": 0.8}, {"kick_eV": 15.55, "outcome": "O leaves", "after_fs": 37, "steps_calculated": 42, "highest_rise_Å": 3.33, "kinetic_energy_along_the_normal_eV": 4.72, "binding_that_remains_eV": 0.8, "spare_eV": 3.82, "gained_by_changes_of_spin_state_eV": 0.2, "drift_of_the_total_energy_%_of_the_kick": 0.6}], "the_slowest_flight_that_left": {"about": "In r²SCAN, after the kick of 11.14 eV. The rise, the kinetic energy and the pull are along the normal, for the centre of mass of the kicked atoms with any ligands that hung on them, less any that have broken away. Their moment is that within the PAW spheres, which hold only part of it.", "columns": ["fs", "rise_Å", "kinetic_energy_eV", "the_cell's_potential_energy_eV", "pull_back_eV_per_Å", "moment_μB"], "rows": [[5.62, 0.56, 7.12, 2.33, 5.66, 0.0], [11.32, 1.04, 4.42, 5.39, 5.3, 0.0], [20.02, 1.57, 2.45, 7.67, 1.49, 0.96], [28.97, 2.03, 1.87, 8.41, 1.04, 1.04], [40.68, 2.54, 1.43, 8.92, 0.68, 1.12], [53.57, 3.05, 1.17, 9.2, 0.38, 1.18]], "hardest_pull_eV_per_Å": 5.87, "at_a_rise_of_Å": 0.64, "as_O_comes_clear": {"angle_from_the_normal_deg": 38, "kinetic_energy_of_its_sideways_motion_eV": 0.65, "kinetic_energy_of_the_slab_eV": 0.23, "largest_move_of_an_atom_of_the_slab_Å": 0.2}}, "least_energy_of_a_particle_that_could_give_the_kick": {"about": "By the kinematics of one elastic head-on collision, from the r²SCAN threshold. They hold only for one direct hit from behind the atom, as by an electron that has crossed a thin foil, and aren't thresholds for a plasma's ions.", "an_ion_eV": {"He": 17.0, "Ne": 11.1, "Ar": 13.4, "Kr": 20.3, "Xe": 28.2}, "an_electron_keV": 74.1}, "tests_of_the_method": {"The frozen removal energy in r²SCAN on a shifted 2×2 mesh": {"eV": 9.86, "difference_eV": 0.01, "difference_%": 0.1}}, "structure": {"about": "In Å, with atoms counted from 0.", "cell": [[11.87, 0.0, 0.0], [-4.945, 11.033, 0.0], [0.0, 0.0, 22.8]], "symbols": ["O", "O", "O", "O", "O", "O", "O", "O", "O", "Hf", "Hf", "Hf", "O", "O", "O", "Hf", "Hf", "Hf", "Hf", "Hf", "Hf", "O", "O", "O", "Hf", "Hf", "Hf", "O", "O", "O", "O", "O", "O", "O", "O", "O", "O", "O", "O", "O", "O", "O", "O", "O", "O", "Hf", "Hf", "Hf", "O", "O", "O", "Hf", "Hf", "Hf", "Hf", "Hf", "Hf", "O", "O", "O", "Hf", "Hf", "Hf", "O", "O", "O", "O", "O", "O", "O", "O", "O", "O", "O", "O", "O", "O", "O", "O", "O", "O", "Hf", "Hf", "Hf", "O", "O", "O", "Hf", "Hf", "Hf", "Hf", "Hf", "Hf", "O", "O", "O", "Hf", "Hf", "Hf", "O", "O", "O", "O", "O", "O", "O", "O", "O"], "positions": [[-3.286, 10.529, 2.0], [2.319, 6.852, 2.0], [7.924, 3.174, 2.0], [4.985, 4.093, 2.448], [10.59, 0.416, 2.448], [-0.62, 7.771, 2.448], [4.385, 0.5, 2.553], [5.045, 7.855, 2.553], [-1.22, 4.177, 2.553], [-1.768, 9.662, 2.904], [3.837, 5.984, 2.904], [9.442, 2.306, 2.904], [2.559, 4.306, 2.949], [8.164, 0.628, 2.949], [-3.046, 7.983, 2.949], [3.79, 2.556, 3.16], [4.451, 9.911, 3.16], [-1.815, 6.234, 3.16], [0.645, 3.773, 3.445], [6.25, 0.095, 3.445], [6.91, 7.45, 3.445], [1.771, 1.988, 3.136], [2.431, 9.343, 3.136], [8.036, 5.665, 3.136], [0.579, 0.316, 3.425], [1.239, 7.671, 3.425], [6.844, 3.994, 3.425], [5.826, 2.098, 3.943], [6.486, 9.454, 3.943], [0.221, 5.776, 3.943], [0.09, 9.564, 4.154], [5.695, 5.886, 4.154], [-0.571, 2.208, 4.154], [-2.697, 10.416, 4.492], [2.908, 6.738, 4.492], [8.513, 3.06, 4.492], [3.738, 2.889, 5.126], [4.398, 10.244, 5.126], [-1.868, 6.567, 5.126], [1.03, 3.856, 5.49], [6.635, 0.179, 5.491], [7.295, 7.534, 5.49], [0.225, 0.263, 5.724], [0.885, 7.619, 5.724], [6.49, 3.941, 5.724], [5.486, 2.024, 6.025], [6.146, 9.379, 6.025], [-0.119, 5.702, 6.025], [4.219, 0.429, 6.198], [4.879, 7.784, 6.198], [-1.386, 4.106, 6.198], [0.368, 9.592, 6.267], [5.973, 5.914, 6.267], [-0.292, 2.236, 6.267], [-2.666, 10.894, 6.492], [2.939, 7.217, 6.492], [8.544, 3.539, 6.492], [-1.57, 9.025, 6.571], [4.035, 5.347, 6.572], [9.64, 1.67, 6.572], [2.766, 3.751, 6.733], [8.371, 0.073, 6.733], [-2.839, 7.428, 6.733], [1.763, 1.837, 7.03], [2.424, 9.192, 7.03], [8.029, 5.515, 7.03], [1.616, 5.596, 7.261], [7.221, 1.918, 7.262], [-3.989, 9.273, 7.262], [4.516, 2.888, 7.629], [5.176, 10.243, 7.629], [-1.09, 6.565, 7.628], [0.398, 10.054, 8.271], [6.003, 6.375, 8.272], [-0.263, 2.697, 8.272], [-2.396, 10.923, 8.604], [3.21, 7.246, 8.603], [8.814, 3.568, 8.604], [2.425, 3.68, 8.816], [8.031, 0.002, 8.817], [-3.18, 7.357, 8.816], [1.403, 1.784, 9.338], [2.063, 9.139, 9.338], [7.668, 5.461, 9.338], [0.22, 0.109, 9.637], [0.879, 7.464, 9.632], [6.485, 3.786, 9.638], [2.001, 5.683, 9.307], [7.606, 2.005, 9.308], [-3.604, 9.36, 9.308], [4.464, 3.218, 9.593], [5.125, 10.573, 9.593], [-1.141, 6.896, 9.592], [5.689, 1.472, 9.791], [6.35, 8.827, 9.791], [0.084, 5.15, 9.792], [-0.529, 10.827, 9.846], [5.076, 7.149, 9.846], [-1.189, 3.472, 9.846], [-1.738, 8.961, 10.192], [3.867, 5.284, 10.192], [9.472, 1.606, 10.192], [3.269, 1.685, 10.296], [3.929, 9.04, 10.296], [-2.336, 5.362, 10.296], [0.322, 2.612, 10.751], [0.981, 9.965, 10.751], [6.587, 6.289, 10.752]], "held_atoms": [0, 1, 2, 3, 4, 5, 6, 7, 8, 9, 10, 11, 12, 13, 14, 15, 16, 17, 18, 19, 20, 21, 22, 23, 24, 25, 26, 27, 28, 29, 30, 31, 32, 33, 34, 35], "kicked_atoms": [105], "direction_of_the_kick": [0.003, -0.423, 0.906], "moves_of_over_0.2_Å_by_the_end_of_the_trial_at_11.14_eV": {"O 105": [-0.21, -1.97, 3.27]}}, "run_times": ["r²SCAN relaxation in VASP (108 atoms): 691 s on 32 vCPUs (AMD EPYC).", "single point in VASP (r²SCAN), 8 runs (107 to 108 atoms): 184 to 1,853 s each on 32 vCPUs (AMD EPYC).", "single points of a free atom or molecule in VASP, in several spin states (r²SCAN) (1 atoms): 37 s on 16 vCPUs (AMD EPYC).", "a leg of a r²SCAN trajectory in VASP, 6 runs (108 atoms): 3,319 to 4,630 s each on 32 vCPUs (AMD EPYC).", "single points in VASP (r²SCAN, r²SCAN+rVV10, PBEsol, RPBE), 2 runs (107 to 108 atoms): 227 to 297 s each on 32 vCPUs (AMD EPYC).", "single points of a free atom or molecule in VASP, in several spin states (r²SCAN, r²SCAN+rVV10, PBEsol, RPBE) (1 atoms): 45 s on 16 vCPUs (AMD EPYC).", "r²SCAN single point in VASP, with Bader's charges by critic2 (108 atoms): 170 s on 32 vCPUs (AMD EPYC).", "single points in VASP (r²SCAN, HSE06), 2 runs (107 to 108 atoms): 866 to 912 s each on 32 vCPUs (AMD EPYC).", "single points of a free atom or molecule in VASP, in several spin states (r²SCAN, HSE06) (1 atoms): 55 s on 16 vCPUs (AMD EPYC)."]}